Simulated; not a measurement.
{"formula": "C8H3F2NO", "space_group": "P2_12_12_1", "property": "Bader charges", "method": {"name": "r²SCAN+rVV10, with Bader's analysis of the density", "program": "our DFT code", "known_error": "In our tests on over 100 crystals, our DFT code's and VASP's mean charges of an element differed by 0.01 e in the median, and by about 0.3 e at most, in perchlorates, where our DFT code's match a calculation with all the electrons."}, "notes": ["Sites are numbered by element in the order of the structure's list, and are given only where an element's atoms differ by 0.05 e or more.", "A Bader charge is not an oxidation state: in a salt it's usually smaller, and in an alloy it also counts how the atoms share the space.", "Our own script averages the atoms' charges, and gives any maximum of the density on a bond between two like atoms of a non-metal or metalloid to those atoms.", "The remaining notes are on the crystal's structure and ground state.", "In a crystal of molecules, the gap in r²SCAN+rVV10 was typically 35 to 45% narrower than by G₀W₀ in our tests."], "values": {"mean_charges_e": {"C": 0.41, "H": 0.15, "O": -1.16, "N": -1.23, "F": -0.68}, "charges_of_unlike_sites_e": {"C1": 1.04, "C2": 0.54, "C3": 0.07, "C4": 0.02, "C5": 0.06, "C6": 0.97, "C7": 0.52, "C8": 0.09}, "mean_basin_volumes_Å3": {"C": 9.1, "H": 5.3, "O": 17.7, "N": 22.3, "F": 14.9}}, "structure": {"cell": {"a": 3.624, "b": 6.138, "c": 28.57}, "sites": [["C", "4a", 0.0493, 0.1104, 0.0507], ["C", "4a", 0.0381, 0.0076, 0.1368], ["C", "4a", 0.1122, 0.8675, 0.1733], ["C", "4a", 0.1267, 0.9623, 0.0901], ["C", "4a", 0.133, 0.3901, 0.6166], ["C", "4a", 0.154, 0.4846, 0.6992], ["C", "4a", 0.2043, 0.2396, 0.582], ["C", "4a", 0.2258, 0.3332, 0.6625], ["H", "4a", 0.0023, 0.5432, 0.6078], ["H", "4a", 0.0422, 0.9115, 0.2089], ["H", "4a", 0.1827, 0.0683, 0.0173], ["O", "4a", 0.151, 0.7693, 0.4464], ["N", "4a", 0.0967, 0.6108, 0.7283], ["F", "4a", 0.1241, 0.6968, 0.353], ["F", "4a", 0.1078, 0.2887, 0.5381]], "relaxed_in": "r²SCAN+rVV10", "starting_structure": "a measured one from the Crystallography Open Database"}, "ground_state": {"method": "r²SCAN+rVV10", "program": "our DFT code", "energy_above_hull_meV_per_atom": 391, "magnetic_order": "none"}, "notes_on_the_results": {"notes": ["The remaining notes are on the crystal's structure and ground state.", "Its volume ends 5% smaller than in the measured structure from which it began. The calculation leaves out thermal and zero-point expansion."]}, "run_times": {"this_property": ["Our DFT code, r²SCAN+rVV10 single point with Bader charges (60 atoms, 64 k-points): 23 s on 16 vCPUs (AMD EPYC)."]}}